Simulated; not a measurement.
{"formula": "GaCrS3", "space_group": "C2/c", "property": "orbital make-up of the electronic states", "method": {"name": "r²SCAN, with Löwdin's projections of the states", "program": "our DFT code", "known_error": "In our tests on 61 crystals, our DFT code and VASP agreed within 0.05 eV on a centre and 1 point on a share nine times in ten, but another choice of orbitals often changes a share by 10 to 60% of itself, and typically moves a centre by 0.1 eV, or by 0.3 for an early metal's d and 0.7 for a metal's p."}, "notes": ["Our DFT code projects the states on free atoms' orbitals, made orthogonal by Löwdin's method, and our own script averages over energy, so counts and shares are approximate.", "A shell's centre is the mean energy of the middle 80% of its filled states, over all its element's atoms, and its marks are the means around their 10% and 90% points. Its count includes its share of the bonds, so a formally empty shell has one too.", "Energies are from the valence-band top, and states are counted down to −17 eV. A shell may have gaps between its marks, so its centre is a mean and needn't be a level. Weight in a distant band can pull a mark far out, and the centre too.", "The shares of the highest filled and the lowest empty state are means over any states that are degenerate with them. Those within 0.3 eV can differ, since a flatter band nearby can outweigh that state.", "The rest of the states lies in shells that aren't named, such as most elements' outer s, or in no orbital, as between the atoms. Most metals' empty p shells aren't projected on, so their neighbours' counts and shares take in part of that weight.", "The remaining notes are on the crystal's structure and ground state.", "r²SCAN can choose the wrong magnetic order, or give one to a crystal that really has none."], "caution": "The crystal's structure or ground state is in some doubt; see the notes after the results.", "structure": {"cell": {"a": 11.558, "b": 10.629, "c": 6.221, "beta": 100.23}, "sites": [["Ga", "8f", 0.1822, 0.0939, 0.2981], ["Cr", "4e", 0, 0.4107, 0.25], ["Cr", "4e", 0, 0.7571, 0.25], ["S", "8f", 0.1097, 0.4129, 0.6215], ["S", "8f", 0.122, 0.267, 0.1023], ["S", "8f", 0.1273, 0.0899, 0.6276]], "relaxed_in": "r²SCAN", "starting_structure": "a calculated one from the Alexandria database"}, "values": {"filled_shells": {"Ga 4s": {"electrons_per_atom": 1.0, "centre_eV": -8.22, "lower_mark_eV": -13.8, "upper_mark_eV": -4.4}, "Ga 4p": {"electrons_per_atom": 1.7, "centre_eV": null, "lower_mark_eV": null, "upper_mark_eV": -2.2}, "Cr 3d": {"electrons_per_atom": 4.7, "centre_eV": -2.39, "lower_mark_eV": -5.3, "upper_mark_eV": -0.9}, "S 3p": {"electrons_per_atom": 4.6, "centre_eV": -3.05, "lower_mark_eV": -5.8, "upper_mark_eV": -0.9}}, "shares_within_0.3_eV_of_the_valence_band_top_percent": {"S 3p": 82, "Cr 3d": 14, "Ga 4p": 1, "the rest": 3}, "shares_within_0.3_eV_of_the_conduction_band_bottom_percent": {"Cr 3d": 56, "S 3p": 21, "Ga 4p": 5, "Ga 4s": 5, "the rest": 13}, "shares_of_the_highest_filled_state_percent": {"S 3p": 95, "Cr 3d": 2, "the rest": 2}, "shares_of_the_lowest_empty_state_percent": {"Cr 3d": 62, "S 3p": 13, "Ga 4p": 4, "Ga 4s": 4, "the rest": 17}}, "ground_state": {"method": "r²SCAN", "program": "our DFT code", "energy_above_hull_meV_per_atom": 43, "magnetic_order": "antiferromagnetic"}, "notes_on_the_results": {"notes": ["Part of Ga 4p lies far down, among the s bands, which pull its lower mark down to −13.3 eV, and can pull its centre too, which comes out at −6.75 eV, so neither is given as a value.", "The remaining notes are on the crystal's structure and ground state.", "The crystal lies 43 meV per atom above another structure of this formula, one built by analogy with a form of GaCrSe₃, in space group Pnma.", "Without a U, the gap in r²SCAN of a compound with moments on an open d shell can be several times too narrow."]}, "run_times": {"this_property": ["Our DFT code, r²SCAN single point with density of states (40 atoms, 48 k-points, 252-point k-mesh for the density of states, spin-polarised): 5.1 min on 16 vCPUs (AMD EPYC)."]}}